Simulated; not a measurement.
{"formula": "K2UI8", "space_group": "C2/m", "property": "relaxed structure and formation energy", "method": {"name": "r²SCAN+rVV10", "program": "dft", "known_error": "On compounds of Pa to Cm in our tests, with or without rVV10, it missed over 50 measured formation enthalpies by 0.07 to 0.08 eV per atom and 147 volumes by 2.2% on average. Its competing phases and elements may have used any of our builds. Put on one zero, their energies agreed within 0.13 meV per atom in nine of ten, but about one magnetic run in fifty ended in another state."}, "notes": ["A learned potential took the relaxation's first steps, and DFT finished it. No distortion of lower symmetry was looked for, except any that an order of spins or orbitals brings, so the crystal may be unstable against one.", "The values with spin–orbit coupling rest on a further run, with no atom moved and the spins started along c. All the others leave it out. With Pa to Cm we haven't tested the coupling's effect on the formation energy against measurement, and it can differ much between functionals and between programs.", "The hull is built from a list of measured and predicted phases of these elements, in the same method. Most of those were relaxed by a learned potential and then loosely by DFT, which in a few left the potential's cell as it was.", "In our tests the cohesive energies of Th to Cm missed by up to 1 eV per atom.", "A label such as I1 counts that element's sites, in the structure's order.", "The formation energy is relative to bcc K, α-U and solid I₂.", "Our list of phases has no other structure of this formula, so none was compared.", "A partly filled 5f shell has several states in r²SCAN, and a calculation can end in one that is up to 0.1 eV per atom above the lowest, with another gap and another ranking of the magnetic orders.", "The moments on uranium are the spins alone, without the orbital moment, which opposes the spin and is usually as large or larger. The real moments on uranium, and their order, may be quite different, or they may vanish.", "Uranium has no stable isotope, so this crystal is radioactive.", "With spin–orbit coupling a gap in r²SCAN+rVV10 is usually too narrow, so it needn't be nearer the real one than the gap without.", "r²SCAN+rVV10 can choose the wrong magnetic order, or give one to a crystal that really has none."], "caution": "Some of these results are doubtful; see the notes after them.", "structure": {"cell": {"a": 15.123, "b": 10.613, "c": 7.549, "beta": 118.47}, "sites": [["K", "4i", 0.3036, 0, 0.6455], ["U", "2a", 0, 0, 0], ["I", "4i", 0.1796, 0, 0.9213], ["I", "4i", 0.4069, 0, 0.3212], ["I", "8j", 0.0971, 0.1957, 0.32]], "relaxed_in": "r²SCAN+rVV10", "before_relaxation": {"source": "a calculated one from the Alexandria database", "space_group": "C2/m", "cell": {"a": 14.326, "b": 10.881, "c": 8.563, "beta": 116.86}, "sites": [["K", "4i", 0.2831, 0, 0.6141], ["U", "2a", 0, 0, 0], ["I", "4i", 0.197, 0, 0.949], ["I", "4i", 0.4095, 0, 0.3352], ["I", "8j", 0.0939, 0.1938, 0.2781]]}}, "values": {"formation_energy_eV_per_atom": -1.069, "energy_above_hull_meV_per_atom": 68, "cohesive_energy_eV_per_atom": 2.84, "band_gap_eV": 0.89, "gap_is_direct": false, "least_direct_gap_eV": 0.92, "density_g_per_cm3": 4.15, "volume_Å3_per_atom": 48.41, "magnetic_order": "antiferromagnetic", "kind_of_order_is_decided_in_this_method": true, "net_moment_μB_per_formula_unit": 0.0, "formation_energy_with_spin_orbit_eV_per_atom": -1.059, "band_gap_with_spin_orbit_eV": 0.78, "dimensions_of_bonding": 3, "is_polar": false, "nearest_neighbours_Å": {"I–I": 2.82, "U–I": 2.99, "K–I": 3.4}, "neighbours": {"K": "7 I (6 at 3.40 to 3.58 and 1 at 4.26 Å) [1 more I at 4.57 Å]", "U": "6 I (4 at 2.99 and 2 at 3.04 Å) [UI₆ octahedron]", "I1": "1 U at 3.04 Å, 1 I at 3.32 Å and 1 K at 3.40 Å", "I2": "2 I at 2.82 and 3.32 Å and 2 K at 3.48 and 4.26 Å", "I3": "1 U at 2.99 Å and 2 K at 3.52 and 3.58 Å"}, "lowest_mixture_of_other_formulas": [{"formula": "K2UI6", "space_group": "P2_1/c", "share_of_atoms": 0.818, "formation_energy_eV_per_atom": -1.389, "structure_is_from": "Alexandria"}, {"formula": "I2", "share_of_atoms": 0.182}], "energy_above_that_mixture_meV_per_atom": 68}, "notes_on_the_results": {"notes": ["Its gap is called direct or indirect in the zone of the magnetic cell, which is twice as large as the crystal's primitive cell and folds its bands. r²SCAN puts the filled 5f levels of uranium too high and the empty ones too low, so the real gap may be much wider than r²SCAN's, as it was by 1.5 to 2 eV in our tests of three dioxides.", "Spin–orbit coupling changes the gap by at most a third, and on average narrows the direct gaps by under a third of the least one, so the bands are taken not to be inverted by it. Its band edges weren't searched for again with spin–orbit coupling, so its gap with that may be too wide."]}, "run_times": {"relaxation_and_ground_state": ["The learned potential PET-OMat, first guess at the structure, which DFT may not use (11 atoms): 7 s on 4 vCPUs (Intel Xeon).", "r²SCAN+rVV10 single point, 2 runs (11 atoms): 21 s (36 k-points, light settings) and 50 s (18 k-points, spin-polarised) on 4 vCPUs (Intel Xeon).", "r²SCAN+rVV10 single point, 16 runs (spin-polarised): from 13 s (11 atoms, 60 k-points, light settings) to 1.7 min (22 atoms, 24 k-points, light settings) on 16 vCPUs (Intel Xeon), summing to 9.0 min.", "r²SCAN+rVV10 relaxation, 4 runs (11 atoms, spin-polarised): from 94 s (75 k-points, 2 steps) to 27 min (36 k-points, 31 steps) on 16 vCPUs (Intel Xeon), summing to 32 min.", "r²SCAN+rVV10 relaxation (22 atoms, 40 k-points, spin-polarised, 3 steps): 62 min on 32 vCPUs (Intel Xeon).", "r²SCAN+rVV10 relaxation, with its SCF unconverged (22 atoms, 40 k-points, spin-polarised): 11 min on 16 vCPUs (Intel Xeon).", "r²SCAN+rVV10 single point with band energies, 3 runs (22 atoms, spin-polarised): from 1.8 min (18 k-points, bands at 13 k-points) to 6.5 min (40 k-points, bands at 30 k-points) on 16 vCPUs (Intel Xeon), summing to 14 min.", "r²SCAN+rVV10+SOC single point with band energies (22 atoms, 18 k-points, bands at 13 k-points): 5.9 min on 16 vCPUs (Intel Xeon).", "Together these used 52 vCPU-hours."]}}